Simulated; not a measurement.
{"formula": "Pd4Pt2Ag", "space_group": "R-3m", "property": "optical response and colour of a metal", "method": {"name": "r²SCAN", "program": "dft", "known_error": "In our tests on 21 metals, its reflectance near 633 nm missed the measured one by 4 percentage points in the median, but by 19 to 28 in copper, TiN and AuAl₂, and in an earlier test by 38 in VN."}, "notes": ["The spectrum is that of independent particles, without local fields or spin–orbit coupling. The free electrons' damping isn't calculated, but taken as 0.1 eV. The transitions between bands are smeared by 0.1 eV, and their lifetimes, which would smooth peaks and dips, are left out.", "A reflectance is a flat surface's at normal incidence, and the colour is that of its mirror reflection in daylight. They and ε are means over polarisations. The film is free-standing and has that mean ε, and the sunlight is AM1.5G. The sphere is far smaller than the wavelength, and a value for a range is a mean over photon energy.", "These are the figures of the magnetic order that is given, and can change much with that order. The plasma energy and colour can be far off if the moments are false.", "The lowest plasmon is taken as the first energy at which ε₁ rises through zero with an ε₂ under 2, or under 5 if that zero is sharp."], "caution": "The crystal's structure or ground state is in some doubt; see the notes after the results.", "structure": {"cell": {"a": 2.774, "c": 48.192}, "sites": [["Pd", "6c", 0, 0, 0.1435], ["Pd", "6c", 0, 0, 0.2847], ["Pt", "6c", 0, 0, 0.4295], ["Ag", "3a", 0, 0, 0]], "relaxed_in": "r²SCAN", "starting_structure": "a calculated one from the Alexandria database"}, "values": {"unscreened_plasma_energy_of_free_electrons_eV": 6.34, "least_unscreened_plasma_energy_over_polarisations_eV": 5.14, "polarisation_of_plasmon_and_onset": "across c", "lowest_plasmon_eV": null, "interband_onset_eV": null, "reflectance_percent": {"450 nm": 66, "550 nm": 68, "633 nm": 73, "650 nm": 73}, "permittivity_at_633_nm": {"ε1": -16, "ε2": 18}, "interband_ε2": {"0.5 eV": 97, "0.75 eV": 55, "1 eV": 41, "1.25 eV": 33, "1.5 eV": 27, "2 eV": 17, "3 eV": 10, "5 eV": 4.5}, "plasmonic_quality_−ε1/ε2_at_633_nm": 0.89, "colour_CIELAB": {"L*": 86, "a*": 2, "b*": 3, "C*": 3}, "sunlight_absorbed_by_an_opaque_piece_percent": 25, "daylight_through_a_10_nm_film_percent": 23, "width_of_hyperbolic_range_eV": 0.0, "absorption_of_a_small_sphere_in_water_um2_per_um3": {"400 to 700 nm": 15, "700 to 1350 nm": 2.8}, "mean_interband_ε2_from_800_to_2500_nm": 46}, "ground_state": {"method": "r²SCAN", "program": "dft", "energy_above_hull_meV_per_atom": 22, "magnetic_order": "ferromagnetic", "kind_of_order_is_decided_in_this_method": false}, "notes_on_the_results": {"notes": ["The free electrons' plasma energy is 6.34 eV (6.9 across c and 5.1 along c). The plasmon is given for light polarised across c, where the crystal conducts best. That polarisation's ε₁ first rises through zero at 7.11 eV, but with an ε₂ of 2.7 that is too damped to count as a plasmon. With such a loss a zero counts only if its width is under a fifth of its energy, and this one's width is 5.11 eV. That polarisation has no plasmon up to 24 eV.", "For light polarised across c, the ε₂ of the transitions between bands is already over 1 at 0.3 eV, the lowest energy that is looked at, so no onset is given.", "The absorption of a small sphere of it in water has no strong, clear peak between 0.5 and 5 eV, but rises to 112 μm² per μm³ by 5 eV. The sphere's plasmon needs ε₁ near −3.5 and a small ε₂.", "From 6.85 eV to 7.11 eV, ε₁ is negative for one polarisation and positive for another. But to count as hyperbolic it has to be larger in size than ε₂ in both, and no such range is 0.05 eV wide. Within that stretch it comes nearest at 6.99 eV, where ε is −0.14 + 2.7i across c and 0.14 + 2.7i along c.", "The remaining notes are on the crystal's structure and ground state.", "The magnetic order is undecided, since the lowest states are too close to rank with confidence. DFT often gives a metal weak moments that the real one lacks, so this one's may not be real.", "Spin–orbit coupling takes the ground state's largest spin moment from 0.46 to 0.21 μB."]}, "run_times": {"this_property": ["r²SCAN single point with independent-particle optics (7 atoms, 1,058 k-points, 529-point k-mesh for the optics, 133 bands, k·p interpolation between the k-points, spin-polarised): 85 s on 16 vCPUs (AMD EPYC)."]}}